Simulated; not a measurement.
{"formula": "MnNiZnGa", "space_group": "F-43m", "property": "optical response and colour of a metal", "method": {"name": "r²SCAN", "program": "dft", "known_error": "In our tests on 21 metals, its reflectance near 633 nm missed the measured one by 4 percentage points in the median, but by 19 to 28 in copper, TiN and AuAl₂, and in an earlier test by 38 in VN."}, "notes": ["The spectrum is that of independent particles, without local fields or spin–orbit coupling. The free electrons' damping isn't calculated, but taken as 0.1 eV. The transitions between bands are smeared by 0.1 eV, and their lifetimes, which would smooth peaks and dips, are left out.", "A reflectance is a flat surface's at normal incidence, and the colour is that of its mirror reflection in daylight. They and ε are means over polarisations. The film is free-standing and has that mean ε, and the sunlight is AM1.5G. The sphere is far smaller than the wavelength, and a value for a range is a mean over photon energy. The dip is the lowest clear local minimum from 390 to 750 nm, and its place is only rough.", "These are the figures of the magnetic order that is given, and can change much with that order. The plasma energy and colour can be far off if the moments are false.", "The lowest plasmon is taken as the first energy at which ε₁ rises through zero with an ε₂ under 2, or under 5 if that zero is sharp. The strongest peak of energy loss can lie far higher. Over 8 eV ε₁ often grazes zero, so the plasmon can be many eV wide, and another zero could have counted. Its energy hasn't been tested against measurement.", "The remaining notes are on the crystal's structure and ground state.", "r²SCAN can give a metal moments that are too large, or that the real one lacks, and can choose the wrong order."], "structure": {"cell": {"a": 5.916}, "sites": [["Mn", "4a", 0, 0, 0], ["Ni", "4b", 0.5, 0.5, 0.5], ["Zn", "4c", 0.25, 0.25, 0.25], ["Ga", "4d", 0.75, 0.75, 0.75]], "relaxed_in": "r²SCAN", "starting_structure": "a calculated one from the Open Quantum Materials Database"}, "values": {"unscreened_plasma_energy_of_free_electrons_eV": 6.37, "lowest_plasmon_eV": 15.18, "interband_onset_eV": null, "reflectance_percent": {"450 nm": 47, "550 nm": 34, "633 nm": 41, "650 nm": 45}, "permittivity_at_633_nm": {"ε1": -0.42, "ε2": 8.8}, "dip_in_reflectance": {"wavelength_nm": 550, "reflectance_percent": 34}, "interband_ε2": {"0.5 eV": 15, "0.75 eV": 10, "1 eV": 8.4, "1.25 eV": 8.4, "1.5 eV": 9.0, "2 eV": 7.8, "3 eV": 14, "5 eV": 9.8}, "plasmonic_quality_−ε1/ε2_at_633_nm": 0.05, "colour_CIELAB": {"L*": 66, "a*": 7, "b*": -12, "C*": 14}, "sunlight_absorbed_by_an_opaque_piece_percent": 43, "daylight_through_a_10_nm_film_percent": 43, "absorption_of_a_small_sphere_in_water_um2_per_um3": {"400 to 700 nm": 16, "700 to 1350 nm": 9.8}, "mean_interband_ε2_from_800_to_2500_nm": 9.6}, "ground_state": {"method": "r²SCAN", "program": "dft", "energy_above_hull_meV_per_atom": 64, "magnetic_order": "ferromagnetic"}, "notes_on_the_results": {"notes": ["The mean ε₁ first rises through zero at 1.98 eV, but with an ε₂ of 8.6 that is too damped to count as a plasmon. The lowest zero that is sharp, or has little loss, is the plasmon at 15.18 eV.", "Up to 8 eV, the mean ε₂ of the transitions between bands has local peaks of 11 at 1.8 eV, 17 at 2.8 eV and 9.4 at 6.9 eV. It is already over 1 at 0.3 eV, the lowest energy that is looked at, so no onset is given. A clear window, in which it stays under 1 just above the plasmon, is looked for only where the plasmon lies under 5 eV.", "Between 0.5 and 5 eV, a small sphere of it in water absorbs with its most prominent peak at 1.96 eV, where its cross-section for each volume is 21 μm² per μm³ and ε is −0.39 + 8.8i. By 5 eV that cross-section has risen further, to 45. The sphere's plasmon needs ε₁ near −3.5 and a small ε₂."]}, "run_times": {"this_property": ["r²SCAN single point with independent-particle optics (4 atoms, 16×16×16 k-mesh, 60 bands, k·p interpolation between the k-points, spin-polarised): 2.0 min on 4 vCPUs (Intel Xeon)."]}}